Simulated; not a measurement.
{"material": "amorphous SiO₂/largely crystalline HfO₂ with an oxide layer of 50% Lu and 50% Nb", "family": "dipole layers between amorphous silica and largely crystalline hafnia", "design": {"dopant": "Nb", "codopant": "Lu", "share": 50}, "added_cations_1e14_per_cm2": {"Lu": 3.63, "Nb": 3.63}, "method": "Learned potentials made this structure. NEP89 quenched the two films, and PET-MAD relaxed them, and then, with every mass set to 25 u, melted the middle of the stack at 5000 K, held it at 3200 K for 4.5 ps, cooled it to 1400 K in 9 ps and then to 100 K, and relaxed it. r²SCAN at 500 eV (PAW, Γ point, dipole correction) then relaxed it for up to 12 steps, towards 0.12 eV/Å. Atoms tagged 0 stayed where the potentials put them, and those tagged 2 moved as one body. The undoped stacks' and crystalline oxides' values were calculated beforehand in the DFT code, with the same PAW files. A threshold shift is the vacuum step of a blank, which is the same stack with a layer of HfO₂, less this stack's.", "check_against_measurements": "This method missed its check: for six elements, differences between mean shifts were 0.32 V off, where 0.25 was allowed and predicting no change gives 0.44. That supports a large change's direction, and not its size. The other quantities are unchecked. No measured shift was compared for Lu. No measured shift was compared for Nb.", "limits": "There is no silicon channel, gate metal or fixed charge, and the layer was put at the interface by hand. The potentials have no explicit long-range electrostatics. PET-MAD's energies favour large dipoles more than r²SCAN's do, so it probably exaggerates differences between layers. The slab's free faces can set its gap. The melt's height is fixed by an assumed volume for each oxide, which the added thickness mostly repeats.", "note": "This is one small glass. Its step scatters from glass to glass by 0.6 to 1.2 V, depending on the layer, so only the mean of many is a prediction. A state's shares are as the DFT code divides it among the atoms, and another division would give other shares.", "zero_of_the_shifts": "The blank only adds HfO₂ to HfO₂, which should shift nothing, yet its vacuum step lies 0.26 ± 0.05 V from that of the stack with no layer, for an unknown cause. So the zero of these shifts is unsure by about that much, and those from the blank were mostly more negative than the measured ones.", "threshold_shift_of_all_cells_V": {"mean": 0.104, "standard_error": 0.074, "cells": 128, "mean_from_the_stack_with_no_layer": 0.369}, "r2SCAN": {"vacuum_step_hafnia_less_silica_eV": -1.862, "slab_gap_eV": 2.914, "highest_filled_state_shares": {"O": 0.91, "Si": 0.03, "Hf": 0.0, "Lu": 0.06, "Nb": 0.0}, "lowest_empty_state_shares": {"O": 0.35, "Si": 0.0, "Hf": 0.09, "Lu": 0.0, "Nb": 0.56}, "threshold_shift_V": 0.771, "largest_force_left_eV_per_angstrom": 0.105, "dopants": {"Lu": {"effective_coordination_number": 4.58, "oxygen_bond_angstrom": 2.17, "share_of_its_oxygens_on_Si": 0.59, "share_of_its_oxygens_on_Hf": 0.47}, "Nb": {"effective_coordination_number": 4.47, "oxygen_bond_angstrom": 1.901, "share_of_its_oxygens_on_Si": 0.17, "share_of_its_oxygens_on_Hf": 0.72}}, "Si_O_Si_bridges": 38, "oxygens_on_one_Si": 19, "O_O_bonds": 0}, "structure_from_the_learned_potentials": {"cell_angstrom": [10.5, 10.5, 30.0], "elements": "O O O Si O O Si Si O O O O O O Si O O Si Si O O O Si O O Si Si Si Si O O O Si Si O O O O O O O O O Si O Si O O O O O O Si Si Si O Si O Si O Si O O Si O Si Si O O O O O O O Hf Hf O O O Hf O O O Hf O Hf Hf O O O O Hf O Hf O O Hf O Hf O Hf O O Hf O Hf O O O O O O Hf O O O O Hf Hf Hf O O O O O Hf O Hf O O O Hf Hf Hf O O Hf O Hf O O O O O Lu Nb Nb O Lu Lu O O O Lu O O O O Nb O O O O O O O O Nb", "tags": "010101000100110001111001111100000010100001110011001100111000000011110011212111122111122221111111211112222122122221112211222111121211211221221121111111111111111111111111", "positions_angstrom": [[1.491, 1.993, 9.028], [2.021, 4.283, 10.418], [9.067, 2.102, 5.522], [9.91, 9.423, 13.625], [9.126, 8.83, 7.68], [0.671, 6.168, 11.764], [10.117, 4.784, 8.404], [3.852, 3.66, 6.691], [1.049, 8.034, 7.747], [4.904, 8.421, 10.584], [8.272, 7.332, 5.68], [5.706, 0.946, 8.249], [7.598, 1.815, 10.195], [0.412, 10.124, 9.058], [5.2, 6.271, 7.306], [8.322, 10.027, 5.485], [3.523, 3.583, 8.252], [1.069, 0.723, 10.015], [0.624, 4.664, 11.158], [0.148, 3.662, 12.302], [8.578, 6.689, 11.834], [2.605, 4.09, 5.779], [10.39, 8.672, 8.683], [2.461, 0.095, 10.668], [5.606, 5.874, 19.518], [6.872, 2.91, 14.034], [6.016, 9.639, 11.009], [6.355, 7.174, 18.837], [1.323, 4.971, 6.154], [8.034, 4.657, 5.876], [4.728, 7.453, 6.3], [4.507, 6.543, 8.753], [7.152, 0.854, 9.0], [3.943, 8.838, 6.596], [2.883, 7.311, 10.575], [4.949, 4.838, 6.602], [9.996, 4.648, 9.975], [9.481, 3.463, 7.7], [6.614, 1.457, 5.804], [8.233, 0.871, 7.782], [0.058, 4.29, 5.414], [6.973, 9.86, 9.747], [3.184, 1.311, 13.001], [3.839, 7.851, 9.371], [1.112, 4.947, 7.782], [1.286, 8.006, 6.134], [0.088, 1.165, 11.152], [3.659, 2.389, 10.602], [4.82, 10.1, 6.169], [6.773, 6.34, 7.567], [5.023, 0.336, 11.354], [10.092, 7.721, 9.915], [9.26, 3.594, 6.083], [5.319, 1.043, 6.659], [2.65, 3.071, 9.52], [3.311, 8.21, 13.06], [3.558, 1.007, 11.459], [9.29, 6.03, 7.765], [9.034, 8.709, 6.056], [0.013, 8.662, 5.406], [8.076, 6.075, 6.683], [2.578, 8.879, 5.746], [1.52, 6.485, 5.657], [8.101, 0.973, 6.159], [6.692, 9.075, 12.348], [3.976, 7.443, 11.812], [10.005, 7.292, 11.477], [7.726, 5.734, 14.889], [3.565, 8.89, 8.175], [4.25, 2.17, 6.263], [5.633, 3.7, 13.391], [8.414, 3.289, 13.639], [6.818, 5.415, 23.888], [7.34, 4.197, 20.74], [4.106, 5.652, 23.987], [4.4, 9.927, 20.021], [4.84, 3.704, 17.803], [3.287, 9.616, 21.839], [0.164, 5.55, 18.758], [4.222, 1.749, 24.027], [8.13, 0.3, 24.029], [2.934, 5.948, 18.551], [10.445, 7.216, 20.736], [1.451, 7.209, 19.248], [6.712, 1.36, 13.563], [6.887, 7.342, 23.201], [1.324, 3.608, 22.418], [5.184, 7.365, 24.42], [10.404, 3.532, 24.007], [8.672, 8.59, 14.349], [1.795, 0.337, 16.917], [1.321, 10.313, 18.688], [5.874, 0.393, 20.71], [2.116, 0.6, 14.999], [8.21, 1.456, 21.702], [7.588, 4.729, 17.97], [9.48, 9.122, 23.822], [2.582, 0.902, 20.113], [3.8, 5.369, 20.323], [2.476, 6.719, 21.014], [9.177, 8.837, 20.111], [7.946, 8.1, 24.594], [8.233, 6.225, 22.056], [9.096, 5.152, 23.581], [5.613, 1.999, 22.594], [3.361, 2.499, 19.187], [2.636, 2.159, 22.945], [4.816, 5.439, 22.172], [8.477, 10.431, 19.272], [2.252, 5.065, 23.424], [2.901, 0.041, 24.186], [8.405, 9.056, 22.112], [6.308, 3.921, 22.439], [9.0, 0.265, 13.324], [2.336, 3.871, 20.574], [5.913, 8.18, 14.65], [10.179, 6.812, 24.067], [4.095, 8.979, 23.657], [3.268, 5.098, 16.622], [5.554, 1.597, 16.75], [4.553, 3.699, 24.502], [5.414, 0.06, 24.147], [7.941, 3.339, 23.486], [0.111, 8.627, 18.546], [0.359, 1.744, 18.659], [9.112, 5.521, 20.274], [4.828, 3.441, 20.338], [9.307, 1.844, 23.364], [7.931, 7.193, 19.48], [0.128, 0.394, 23.974], [4.951, 5.224, 15.549], [9.407, 1.437, 20.106], [6.75, 0.159, 22.521], [7.178, 10.018, 14.224], [6.589, 0.15, 16.006], [2.799, 7.392, 23.883], [1.609, 0.263, 22.454], [3.783, 9.817, 15.318], [1.216, 6.87, 22.675], [5.721, 8.813, 22.254], [0.242, 1.955, 21.826], [10.39, 5.028, 21.917], [0.758, 8.838, 22.79], [5.525, 8.477, 19.215], [8.879, 1.956, 11.897], [4.067, 8.137, 14.855], [0.27, 3.652, 18.14], [9.972, 3.761, 16.565], [0.012, 3.828, 14.423], [7.047, 6.893, 13.145], [5.068, 6.436, 12.329], [1.178, 2.221, 14.597], [4.426, 0.946, 18.375], [3.644, 3.244, 13.912], [6.401, 6.872, 17.242], [0.742, 9.781, 14.449], [6.937, 2.096, 18.433], [3.987, 2.044, 15.572], [6.434, 3.694, 19.05], [2.648, 8.852, 19.115], [3.165, 7.077, 16.093], [9.478, 3.532, 19.674], [6.727, 3.136, 15.72], [2.185, 3.528, 17.798], [2.227, 4.616, 15.034], [0.164, 10.287, 20.63], [10.389, 8.618, 12.311], [6.697, 5.212, 16.237]]}, "structure_after_r2SCAN": {"cell_angstrom": [10.5, 10.5, 30.0], "elements": "O O O Si O O Si Si O O O O O O Si O O Si Si O O O Si O O Si Si Si Si O O O Si Si O O O O O O O O O Si O Si O O O O O O Si Si Si O Si O Si O Si O O Si O Si Si O O O O O O O Hf Hf O O O Hf O O O Hf O Hf Hf O O O O Hf O Hf O O Hf O Hf O Hf O O Hf O Hf O O O O O O Hf O O O O Hf Hf Hf O O O O O Hf O Hf O O O Hf Hf Hf O O Hf O Hf O O O O O Lu Nb Nb O Lu Lu O O O Lu O O O O Nb O O O O O O O O Nb", "tags": "010101000100110001111001111100000010100001110011001100111000000011110011212111122111122221111111211112222122122221112211222111121211211221221121111111111111111111111111", "positions_angstrom": [[1.491, 1.993, 9.028], [1.975, 4.324, 10.393], [9.067, 2.102, 5.522], [9.866, 9.47, 13.665], [9.126, 8.83, 7.68], [0.619, 6.18, 11.802], [10.117, 4.784, 8.404], [3.852, 3.66, 6.691], [1.049, 8.034, 7.747], [4.863, 8.474, 10.581], [8.272, 7.332, 5.68], [5.706, 0.946, 8.249], [7.587, 1.815, 10.197], [0.425, 10.123, 9.044], [5.2, 6.271, 7.306], [8.322, 10.027, 5.485], [3.523, 3.583, 8.252], [1.062, 0.723, 10.004], [0.576, 4.7, 11.132], [0.078, 3.657, 12.222], [8.537, 6.737, 11.878], [2.605, 4.09, 5.779], [10.39, 8.672, 8.683], [2.454, 0.127, 10.67], [4.912, 6.005, 19.317], [6.741, 2.959, 13.937], [5.965, 9.707, 11.005], [5.626, 7.288, 18.578], [1.323, 4.971, 6.154], [8.034, 4.657, 5.876], [4.728, 7.453, 6.3], [4.507, 6.543, 8.753], [7.152, 0.854, 9.0], [3.943, 8.838, 6.596], [2.822, 7.387, 10.554], [4.949, 4.838, 6.602], [9.945, 4.703, 9.97], [9.481, 3.463, 7.7], [6.614, 1.457, 5.804], [8.233, 0.871, 7.782], [0.058, 4.29, 5.414], [6.938, 9.872, 9.748], [3.05, 1.456, 12.981], [3.827, 7.851, 9.359], [1.112, 4.947, 7.782], [1.286, 8.006, 6.134], [0.063, 1.152, 11.131], [3.627, 2.457, 10.623], [4.82, 10.1, 6.169], [6.773, 6.34, 7.567], [4.971, 0.392, 11.394], [10.082, 7.745, 9.939], [9.26, 3.594, 6.083], [5.319, 1.043, 6.659], [2.626, 3.098, 9.508], [3.284, 8.549, 12.986], [3.504, 1.074, 11.474], [9.29, 6.03, 7.765], [9.034, 8.709, 6.056], [0.013, 8.662, 5.406], [8.076, 6.075, 6.683], [2.578, 8.879, 5.746], [1.52, 6.485, 5.657], [8.101, 0.973, 6.159], [6.671, 9.144, 12.327], [3.863, 7.611, 11.813], [9.969, 7.332, 11.502], [7.375, 5.854, 14.854], [3.565, 8.89, 8.175], [4.25, 2.17, 6.263], [5.578, 3.755, 13.182], [8.267, 3.378, 13.583], [6.053, 5.574, 23.604], [6.662, 4.335, 20.525], [3.341, 5.811, 23.704], [3.694, 10.045, 19.757], [4.308, 3.949, 17.537], [2.526, 9.777, 21.559], [-0.515, 5.733, 18.525], [3.457, 1.908, 23.743], [7.365, 0.46, 23.746], [2.266, 6.153, 18.262], [9.712, 7.408, 20.458], [0.737, 7.386, 18.974], [6.611, 1.391, 13.554], [6.122, 7.502, 22.917], [0.558, 3.767, 22.135], [4.419, 7.524, 24.137], [9.638, 3.692, 23.723], [8.617, 8.651, 14.397], [1.534, 0.75, 16.908], [0.613, 10.503, 18.424], [5.15, 0.54, 20.436], [1.93, 0.851, 14.96], [7.462, 1.603, 21.414], [7.025, 4.954, 17.88], [8.715, 9.282, 23.539], [1.903, 1.056, 19.803], [3.03, 5.49, 20.043], [1.729, 6.846, 20.735], [8.454, 9.018, 19.816], [7.181, 8.26, 24.31], [7.468, 6.384, 21.773], [8.331, 5.311, 23.298], [4.848, 2.158, 22.31], [2.737, 2.558, 18.833], [1.871, 2.318, 22.662], [4.051, 5.598, 21.889], [7.734, 10.58, 18.965], [1.486, 5.224, 23.141], [2.135, 0.2, 23.903], [7.64, 9.215, 21.828], [5.543, 4.08, 22.156], [8.948, 0.303, 13.331], [1.596, 3.992, 20.263], [5.771, 8.358, 14.573], [9.414, 6.971, 23.783], [3.33, 9.138, 23.373], [2.859, 5.267, 16.394], [5.232, 1.603, 16.598], [3.788, 3.859, 24.218], [4.649, 0.219, 23.864], [7.176, 3.498, 23.202], [-0.594, 8.814, 18.251], [-0.414, 1.897, 18.322], [8.394, 5.701, 19.977], [4.125, 3.574, 20.056], [8.542, 2.003, 23.08], [7.198, 7.38, 19.188], [-0.637, 0.554, 23.691], [4.53, 5.168, 15.232], [8.615, 1.633, 19.783], [5.985, 0.318, 22.238], [7.122, 10.078, 14.237], [6.41, 0.221, 15.985], [2.034, 7.552, 23.599], [0.844, 0.422, 22.17], [3.637, 10.028, 15.46], [0.45, 7.029, 22.392], [4.955, 8.972, 21.97], [-0.518, 2.12, 21.546], [9.651, 5.218, 21.648], [-0.008, 8.998, 22.506], [4.795, 8.603, 18.909], [8.883, 1.989, 11.888], [3.922, 8.398, 14.82], [-0.304, 3.833, 17.938], [9.448, 4.048, 16.357], [-0.195, 3.993, 14.318], [6.908, 7.008, 13.077], [4.865, 6.544, 12.39], [0.68, 2.224, 14.579], [3.958, 1.104, 18.154], [3.586, 3.5, 13.725], [5.634, 6.911, 16.988], [0.703, 9.824, 14.494], [6.441, 2.305, 18.284], [3.698, 2.234, 15.41], [5.762, 3.886, 18.858], [1.922, 9.03, 18.866], [2.898, 7.204, 15.803], [8.863, 3.723, 19.455], [6.426, 3.21, 15.603], [1.602, 3.704, 17.534], [1.894, 4.713, 14.802], [-0.58, 10.487, 20.328], [10.347, 8.642, 12.36], [6.232, 5.254, 16.066]]}, "run_times": ["melt and quench of 2 cells with the learned potential PET-MAD, 64 runs (168 atoms): 2,389 to 7,216 s each on 4 vCPUs (AMD EPYC, Intel Xeon).", "r²SCAN relaxation, 128 runs (168 atoms): 129 to 948 s each on 16 vCPUs (AMD EPYC, Intel Xeon).", "HSE06 single point, 4 runs (168 atoms): 418 to 875 s each on 16 vCPUs (AMD EPYC, Intel Xeon)."]}